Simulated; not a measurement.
{"formula": "LaVSi3", "space_group": "P6_3/mmc", "property": "optical response and colour of a metal", "method": {"name": "r²SCAN", "program": "dft", "known_error": "In our tests on 21 metals, its reflectance near 633 nm missed the measured one by 4 percentage points in the median, but by 19 to 28 in copper, TiN and AuAl₂, and in an earlier test by 38 in VN."}, "notes": ["The spectrum is that of independent particles, without local fields or spin–orbit coupling. The free electrons' damping isn't calculated, but taken as 0.1 eV. The transitions between bands are smeared by 0.1 eV, and their lifetimes, which would smooth peaks and dips, are left out.", "A reflectance is a flat surface's at normal incidence, and the colour is that of its mirror reflection in daylight. They and ε are means over polarisations. The film is free-standing and has that mean ε, and the sunlight is AM1.5G. The sphere is far smaller than the wavelength, and a value for a range is a mean over photon energy.", "These are the figures of the magnetic order that is given, and can change much with that order. The plasma energy and colour can be far off if the moments are false. r²SCAN misplaces the f levels of La, so the transitions from or to them are unreliable."], "caution": "Some of these results are doubtful; see the notes after them.", "values": {"unscreened_plasma_energy_of_free_electrons_eV": null, "polarisation_of_plasmon_and_onset": "none, as they are those of the mean ε", "lowest_plasmon_eV": null, "interband_onset_eV": null, "reflectance_percent": {"450 nm": 53, "550 nm": 54, "633 nm": 53, "650 nm": 52}, "permittivity_at_633_nm": {"ε1": 16, "ε2": 25}, "interband_ε2": {"0.5 eV": 16, "0.75 eV": 13, "1 eV": 25, "1.25 eV": 26, "1.5 eV": 22, "2 eV": 25, "3 eV": 23, "5 eV": 14}, "colour_CIELAB": {"L*": 78, "a*": -1, "b*": 0, "C*": 1}, "sunlight_absorbed_by_an_opaque_piece_percent": 47, "daylight_through_a_10_nm_film_percent": 16, "width_of_hyperbolic_range_eV": 0.0, "absorption_of_a_small_sphere_in_water_um2_per_um3": {"400 to 700 nm": 8.9, "700 to 1350 nm": 3.0}, "mean_interband_ε2_from_800_to_2500_nm": 21}, "structure": {"cell": {"a": 6.089, "c": 5.701}, "sites": [["La", "2c", "1/3", "2/3", 0.25], ["V", "2a", 0, 0, 0], ["Si", "6h", 0.7998, 0.5996, 0.25]], "relaxed_in": "r²SCAN", "starting_structure": "a calculated one from the Alexandria database"}, "ground_state": {"method": "r²SCAN", "program": "dft", "energy_above_hull_meV_per_atom": 29, "magnetic_order": "antiferromagnetic"}, "notes_on_the_results": {"notes": ["In this method it is a semimetal, whose few free carriers depend on how the Fermi level is smeared. Their plasma energy comes out about 1.1 eV (1.2 across c and 1.0 along c), which is too rough to count as a value, and the plasmon gets none either.", "Up to 8 eV, the mean ε₂ of the transitions between bands has local peaks of 26 at 1.2 eV and 27 at 2.2 eV. It is already over 1 at 0.3 eV, the lowest energy that is looked at, so no onset is given.", "The absorption of a small sphere of it in water has no strong, clear peak between 0.5 and 5 eV, but rises to 39 μm² per μm³ by 5 eV. The sphere's plasmon needs ε₁ near −3.5 and a small ε₂.", "From 3.88 eV to 4.15 eV, ε₁ is negative for one polarisation and positive for another. But to count as hyperbolic it has to be larger in size than ε₂ in both, and no such range is 0.05 eV wide. Within that stretch it comes nearest at 3.96 eV, where ε is 0.84 + 14i across c and −0.73 + 13i along c.", "The remaining notes are on the crystal's structure and ground state.", "Only some starts reach its moments, and DFT often gives such a metal moments that the real one lacks, so this one's may not be real."]}, "run_times": {"this_property": ["r²SCAN single point with independent-particle optics (10 atoms, 576 k-points, 125 bands, k·p interpolation between the k-points, spin-polarised): 51 s on 16 vCPUs (AMD EPYC)."]}}